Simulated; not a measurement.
{"material": "PdSe₂ on WSeS", "family": "stacked monolayers of transition-metal dichalcogenides", "design": {"first": "WSeS", "second": "PdSe2"}, "what": "The band offsets of one monolayer on another. The barrier for an electron is the second sheet's conduction edge less the first's, and for a hole the first's valence edge less the second's. Where a sheet's two faces are of different elements, the one named last faces the other sheet. A polar sheet's free structure may be given either way up. No sheet's stability was tested. Structures are Cartesian, in Å.", "method": "Each free sheet is relaxed in r²SCAN+rVV10 within its structure type, after a rough relaxation in PBEsol. Its band edges against the vacuum are HSE06's, with r²SCAN's shift by spin–orbit coupling. A slightly strained common cell, relaxed in r²SCAN+rVV10, adds the dipole that joining makes. It stands for a twisted or incommensurate stack, on which the spacing and binding depend. The sheets' mixing of states and screening of each other are left out, as are excitons, and an alloy is one ordered cell. All is in VASP, without spin polarisation.", "check_against_measurements": {"summary": "Five measured barriers for electrons, all between dichalcogenides of Mo, W or Pt, were missed by 0.07 eV on average, and the difference between two that share a sheet by 0.13 eV, against 0.29 for predicting no change. Three are differences of excitons' energies that neglect their binding, so are probably too small (Baranowski 2017, Catanzaro 2023, Zhao 2024), one is converted from a valence offset (Li 2021, with Goryca 2019's gaps), and the only one from tunnelling spectra was missed by 0.26 eV (Zhang 2025). No polar sheet, no sheet of Zr, Hf or Pd, and no gap or binding energy was checked.", "properties": {"barrier for electrons": {"bar": "missed, with only five measured junctions and four independent changes, where it asks for six of each (their error in a change was 0.13 eV, against 0.29 for predicting none)", "least_change_taken_as_resolved": "0.3 eV"}}, "failed": {"barrier for holes": "an error in a change of 1.12 eV, against a bar of 0.35 and 1.07 for predicting no change, mostly through three doubtful measurements among nine"}}, "caution": "Some of these results are doubtful; see the notes after them.", "first": {"name": "WSeS", "formula": "WSeS", "structure_type": "trigonal prisms, like MoS₂", "edges_against_the_facing_vacuum_eV": {"r2SCAN": {"valence": -5.966, "conduction": -4.127}, "HSE06": {"valence": -6.168, "conduction": -3.981}, "HSE06_with_spin_orbit_shift": {"valence": -5.938, "conduction": -4.034}}, "edges_in_this_cell's_zone": ["K", "K"], "gap_eV": 1.904, "least_direct_gap_eV": 1.904, "vacuum_rise_from_far_to_facing_side_eV": 0.709, "before_relaxing": {"symbols": ["S", "W", "Se"], "cell": [[3.1702, 0.0, 0.0], [-1.5851, 2.745474, 0.0], [0.0, 0.0, 17.387262]], "positions": [[0.0, 1.830316, 7.0], [0.0, 0.0, 8.583144], [0.0, 1.830316, 10.387262]]}, "relaxed": {"symbols": ["S", "W", "Se"], "cell": [[3.237731, 0.0, 0.0], [-1.618866, 2.803957, 0.0], [0.0, 0.0, 17.230382]], "positions": [[-0.0, 1.869305, 7.0], [-0.0, 0.0, 8.529773], [-0.0, 1.869305, 10.230382]]}}, "second": {"name": "PdSe2", "formula": "PdSe2", "structure_type": "pentagons, like PdSe₂", "edges_against_the_facing_vacuum_eV": {"r2SCAN": {"valence": -5.602, "conduction": -3.962}, "HSE06": {"valence": -6.01, "conduction": -3.734}, "HSE06_with_spin_orbit_shift": {"valence": -6.001, "conduction": -3.749}}, "edges_in_this_cell's_zone": ["0.42 Å⁻¹ from Γ", "0.58 Å⁻¹ from Γ"], "gap_eV": 2.252, "least_direct_gap_eV": 2.351, "vacuum_rise_from_far_to_facing_side_eV": 0.0, "before_relaxing": {"symbols": ["Pd", "Pd", "Se", "Se", "Se", "Se"], "cell": [[5.7498, 0.0, 0.0], [0.0, 5.8793, 0.0], [0.0, 0.0, 15.3986]], "positions": [[0.0, 0.0, 7.6993], [2.8749, 2.93965, 7.6993], [2.242422, -0.67612, 7.0], [-2.242422, 0.67612, 8.3986], [0.632478, 2.26353, 7.0], [-0.632478, -2.26353, 8.3986]]}, "relaxed": {"symbols": ["Pd", "Pd", "Se", "Se", "Se", "Se"], "cell": [[5.646176, 0.0, 0.0], [0.0, 5.847984, 0.0], [0.0, 0.0, 15.520992]], "positions": [[0.0, 0.0, 7.760496], [2.823088, 2.923992, 7.760496], [2.21653, 5.15414, 7.0], [3.429645, 0.693845, 8.520992], [0.606557, 2.230148, 7.0], [5.039618, 3.617837, 8.520992]]}}, "alignment": "type I, with both carriers lowest in WSeS", "barriers_from_first_into_second_eV": {"electron": 0.277, "hole": 0.071}, "stack": {"principal_strains": [[0.0054, -0.02], [0.0213, -0.0053]], "spacing_A": 3.308, "rigid_binding_meV_per_A2": 15.79, "rise_of_second_sheet_by_the_dipole_eV": -0.008, "before_relaxing": {"symbols": ["S", "W", "Se", "S", "W", "Se", "S", "W", "Se", "S", "W", "Se", "S", "W", "Se", "S", "W", "Se", "S", "W", "Se", "S", "W", "Se", "S", "W", "Se", "S", "W", "Se", "S", "W", "Se", "S", "W", "Se", "S", "W", "Se", "S", "W", "Se", "S", "W", "Se", "Pd", "Pd", "Se", "Se", "Se", "Se", "Pd", "Pd", "Se", "Se", "Se", "Se", "Pd", "Pd", "Se", "Se", "Se", "Se", "Pd", "Pd", "Se", "Se", "Se", "Se"], "cell": [[11.684892, 0.0, 0.0], [-0.224283, 11.482471, 0.0], [0.0, 0.0, 22.090374]], "positions": [[4.229882, 9.441143, 10.230382], [2.906641, 10.716973, 8.700609], [4.229882, 9.441143, 7.0], [7.360806, 8.675645, 10.230382], [6.037564, 9.951475, 8.700609], [7.360806, 8.675645, 7.0], [10.491729, 7.910146, 10.230382], [9.168488, 9.185977, 8.700609], [10.491729, 7.910146, 7.0], [1.937761, 7.144648, 10.230382], [0.614519, 8.420479, 8.700609], [1.937761, 7.144648, 7.0], [5.068684, 6.37915, 10.230382], [3.745442, 7.654981, 8.700609], [5.068684, 6.37915, 7.0], [8.199607, 5.613652, 10.230382], [6.876366, 6.889483, 8.700609], [8.199607, 5.613652, 7.0], [11.330531, 4.848154, 10.230382], [10.007289, 6.123985, 8.700609], [11.330531, 4.848154, 7.0], [2.776562, 4.082656, 10.230382], [1.45332, 5.358487, 8.700609], [2.776562, 4.082656, 7.0], [5.907485, 3.317158, 10.230382], [4.584244, 4.592989, 8.700609], [5.907485, 3.317158, 7.0], [9.038409, 2.55166, 10.230382], [7.715167, 3.82749, 8.700609], [9.038409, 2.55166, 7.0], [0.48444, 1.786162, 10.230382], [10.846091, 3.061992, 8.700609], [0.48444, 1.786162, 7.0], [3.615364, 1.020664, 10.230382], [2.292122, 2.296494, 8.700609], [3.615364, 1.020664, 7.0], [6.746287, 0.255166, 10.230382], [5.423045, 1.530996, 8.700609], [6.746287, 0.255166, 7.0], [9.652928, 10.972139, 10.230382], [8.553969, 0.765498, 8.700609], [9.652928, 10.972139, 7.0], [1.098959, 10.206641, 10.230382], [0.0, 0.0, 8.700609], [1.098959, 10.206641, 7.0], [0.197859, 5.911236, 14.329878], [3.175152, 3.040618, 14.329878], [5.391141, 3.657388, 15.090374], [0.959164, 2.423849, 13.569382], [2.437942, 5.294467, 15.090374], [3.912364, 0.78677, 13.569382], [6.040305, 5.911236, 14.329878], [9.017598, 3.040618, 14.329878], [11.233587, 3.657388, 15.090374], [6.80161, 2.423849, 13.569382], [8.280388, 5.294467, 15.090374], [9.75481, 0.78677, 13.569382], [0.31, 0.17, 14.329878], [3.063011, 8.781853, 14.329878], [5.279, 9.398624, 15.090374], [0.847023, 8.165084, 13.569382], [2.325801, 11.035702, 15.090374], [3.800223, 6.528006, 13.569382], [6.152446, 0.17, 14.329878], [8.905457, 8.781853, 14.329878], [11.121446, 9.398624, 15.090374], [6.689469, 8.165084, 13.569382], [8.168247, 11.035702, 15.090374], [9.642669, 6.528006, 13.569382]]}, "relaxed": {"symbols": ["S", "W", "Se", "S", "W", "Se", "S", "W", "Se", "S", "W", "Se", "S", "W", "Se", "S", "W", "Se", "S", "W", "Se", "S", "W", "Se", "S", "W", "Se", "S", "W", "Se", "S", "W", "Se", "S", "W", "Se", "S", "W", "Se", "S", "W", "Se", "S", "W", "Se", "Pd", "Pd", "Se", "Se", "Se", "Se", "Pd", "Pd", "Se", "Se", "Se", "Se", "Pd", "Pd", "Se", "Se", "Se", "Se", "Pd", "Pd", "Se", "Se", "Se", "Se"], "cell": [[11.684892, 0.0, 0.0], [-0.224283, 11.482471, 0.0], [0.0, 0.0, 22.049536]], "positions": [[4.233734, 9.441181, 10.264514], [2.901335, 10.715686, 8.715782], [4.233166, 9.438774, 7.009111], [7.375145, 8.676378, 10.239882], [6.03263, 9.952153, 8.718533], [7.361054, 8.676532, 7.000346], [10.49178, 7.91131, 10.256024], [9.16666, 9.183739, 8.704039], [10.498461, 7.903907, 7.004357], [1.939826, 7.143929, 10.258277], [0.608893, 8.42086, 8.719654], [1.940325, 7.143884, 7.010936], [5.079481, 6.378665, 10.247286], [3.740732, 7.656251, 8.719791], [5.069673, 6.381636, 7.003013], [8.196876, 5.611394, 10.254355], [6.873213, 6.889747, 8.708603], [8.204158, 5.610796, 7.003797], [11.332236, 4.847185, 10.262207], [10.000347, 6.122772, 8.718945], [11.332144, 4.848155, 7.008941], [2.778504, 4.08094, 10.257485], [1.446331, 5.35816, 8.719297], [2.774783, 4.087071, 7.000916], [5.902423, 3.323716, 10.244897], [4.574629, 4.595214, 8.708414], [5.909213, 3.317567, 7.000812], [9.042327, 2.553217, 10.257727], [7.707508, 3.827364, 8.713649], [9.041369, 2.549214, 7.008434], [0.487631, 1.777243, 10.237601], [10.840108, 3.062603, 8.715805], [0.483716, 1.785148, 7.0], [3.616532, 1.029621, 10.23219], [2.284886, 2.301173, 8.70439], [3.619423, 1.018897, 7.000762], [6.749757, 0.255788, 10.26134], [5.420429, 1.533557, 8.711237], [6.751981, 0.253268, 7.008285], [9.66042, 10.961328, 10.24769], [8.551145, 0.763735, 8.71965], [9.654118, 10.972459, 7.000153], [1.101945, 10.209847, 10.258545], [-0.00499, -0.005066, 8.707764], [1.104575, 10.201114, 7.004105], [0.199349, 5.911945, 14.276666], [3.180167, 3.044425, 14.284555], [5.397493, 3.672173, 15.031641], [0.954842, 2.424648, 13.565054], [2.431445, 5.268817, 15.028108], [3.914322, 0.801388, 13.588704], [6.040908, 5.907672, 14.279702], [9.02381, 3.048947, 14.288341], [11.23614, 3.680457, 15.049536], [6.804988, 2.40445, 13.56022], [8.276531, 5.273296, 15.022814], [9.757756, 0.821462, 13.56402], [0.311668, 0.169852, 14.27778], [3.062739, 8.783725, 14.277824], [5.276581, 9.412086, 15.048279], [0.840593, 8.156881, 13.535873], [2.313526, 11.000017, 15.045182], [3.798641, 6.54844, 13.555186], [6.157563, 0.162766, 14.289861], [8.90667, 8.785618, 14.275112], [11.124834, 9.412566, 15.028175], [6.674431, 8.154454, 13.560246], [8.16681, 11.005365, 15.026039], [9.647413, 6.554499, 13.549335]]}}, "notes_on_the_results": {"warnings": ["One barrier is too near zero for this method to settle the type of alignment."]}, "run_times": ["r²SCAN+rVV10 relaxation of a free sheet in VASP, on 10×10 k-points (3 atoms): 328 s on 16 vCPUs (Intel Xeon).", "r²SCAN and HSE06 bands of a free sheet in VASP, on 18×18 k-points (3 atoms): 591 s on 16 vCPUs (AMD EPYC).", "r²SCAN bands of a free sheet with spin–orbit coupling in VASP, on 36×36 k-points (3 atoms): 524 s on 16 vCPUs (AMD EPYC).", "r²SCAN+rVV10 relaxation of a free sheet in VASP, on 6×6 k-points (6 atoms): 1,271 s on 16 vCPUs (Intel Xeon).", "r²SCAN and HSE06 bands of a free sheet in VASP, on 8×8 k-points (6 atoms): 266 s on 16 vCPUs (AMD EPYC).", "r²SCAN bands of a free sheet with spin–orbit coupling in VASP, on 16×16 k-points (6 atoms): 505 s on 16 vCPUs (AMD EPYC).", "r²SCAN+rVV10 search for the stack's spacing in VASP, on 2×2 k-points (69 atoms): 3,113 s on 60 vCPUs (Intel Xeon).", "r²SCAN+rVV10 relaxation of the stack in VASP, on 2×2 k-points (69 atoms): 3,908 s on 60 vCPUs (Intel Xeon).", "r²SCAN+rVV10 energy and dipole of the stack in VASP, on 2×2 k-points (69 atoms): 1,562 s on 60 vCPUs (Intel Xeon).", "r²SCAN+rVV10 energy and dipole of the stack's lower sheet in VASP, on 2×2 k-points (45 atoms): 775 s on 60 vCPUs (AMD EPYC).", "r²SCAN+rVV10 energy and dipole of the stack's upper sheet in VASP, on 2×2 k-points (24 atoms): 400 s on 60 vCPUs (AMD EPYC)."]}